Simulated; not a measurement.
{"formula": "Zr7P4", "space_group": "C2/m", "property": "surface energy and work function", "of": {"face": "(0 1 0)", "termination": "Zr7P4, with Zr7P4 at 1.81 Å beneath it as cut"}, "method": {"name": "r²SCAN on a slab", "program": "dft", "known_error": "In our r²SCAN tests, work functions were 0.2 eV too low on average and up to 0.7 (37 faces of 16 crystals), and five elements' mean surface energies within 21% of measurement; compounds' are untested."}, "notes": ["The surface stress is rough: in our test on one face of a metal, it went from 0.8 to 1.9 N/m with the mesh and the thickness.", "The cut breaks 30.0 Zr–Zr (3.03 to 3.63 Å) and 19.4 Zr–P (2.64 to 2.77 Å) bonds per nm², for the two new faces together.", "The slab is bare and stoichiometric. A learned potential (PET-OMat) chose its cut and starting positions, from which r²SCAN relaxed it. A reconstruction may have been missed, and no other thickness was tried."], "structure": {"cell": {"a": 15.841, "b": 3.627, "c": 14.821, "beta": 104.94}, "sites": [["Zr", "2a", 0, 0, 0], ["Zr", "2d", 0, 0.5, 0.5], ["Zr", "4i", 0.0042, 0, 0.6669], ["Zr", "4i", 0.1767, 0, 0.5421], ["Zr", "4i", 0.1951, 0, 0.3102], ["Zr", "4i", 0.2046, 0, 0.7964], ["Zr", "4i", 0.3402, 0, 0.03], ["Zr", "4i", 0.4315, 0, 0.8334], ["P", "4i", 0.0628, 0, 0.8526], ["P", "4i", 0.1777, 0, 0.1112], ["P", "4i", 0.3693, 0, 0.3406], ["P", "4i", 0.3741, 0, 0.6008]], "relaxed_in": "r²SCAN", "starting_structure": "a calculated one from the Materials Project", "slab": {"atoms": 132, "thickness_A": 10.9, "surface_cell": {"a": 14.82, "b": 15.84, "gamma": 75.1}}}, "values": {"surface_energy_J_per_m2": 1.99, "work_function_eV": 3.56, "tensile_surface_stress_averaged_over_directions_N_per_m": 2.6, "outer_atoms_move_out_from_slab_middle_A": {"P": {"least": -0.08, "greatest": 0.1}, "Zr": {"least": -0.24, "greatest": 0.1}}}, "ground_state": {"method": "r²SCAN", "program": "dft", "energy_above_hull_meV_per_atom": 0, "magnetic_order": "none"}, "run_times": {"this_property": ["The learned potential PET-OMat, first guess at the structure, which DFT may not use (22 atoms): 11 s on 4 vCPUs (AMD EPYC).", "The learned potential PET-OMat, screening and relaxations of candidate slabs, 4 runs: from 8 s (at most 112 atoms) to 4.1 min (at most 112 atoms, 12 faces) on 16 vCPUs (AMD EPYC), summing to 6.6 min.", "r²SCAN relaxation in a fixed cell, 3 runs (cell with vacuum): from 67 s (22 atoms, 50 k-points, 6 steps) to 5.6 min (132 atoms, 9 k-points, 7 steps) on 16 vCPUs (Intel Xeon), summing to 7.9 min.", "r²SCAN single point, 6 runs: from 87 s (22 atoms, 105 k-points, cell with vacuum) to 6.4 min (132 atoms, 16 k-points, cell with vacuum) on 16 vCPUs (Intel Xeon), summing to 16 min.", "Together these used 8.0 vCPU-hours.", "These runs were for 3 cuts of its faces together."]}}